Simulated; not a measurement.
{"formula": "C10H3Cl6NO", "space_group": "P2_1", "property": "refractive index and optical absorption", "method": {"name": "r²SCAN+rVV10 by independent particles, moved to HSE06's gap, without excitons, local fields, phonons or spin–orbit coupling", "program": "dft", "known_error": "In our tests on three crystals of molecules or rare-gas atoms the refractive index was 6 to 9% too high, partly because their relaxed cells are denser than the measured ones."}, "notes": ["Local fields, which are strong in a molecule or a molecular ion, would lower the index most along its bonds, and can halve the birefringence, though they hardly changed a carbonate's.", "The onsets rest on HSE06's gap, which is too narrow in such crystals, and leave out excitons, which lower a real edge and so take back much of that error, or reverse it. In our two tests, that gap lay 0.3 and 0.4 eV above the measured edge of absorption.", "Coordinates of k are in the reciprocal axes of the conventional cell.", "The remaining notes are on the crystal's structure and ground state.", "In a crystal of molecules, the gap in r²SCAN+rVV10 was typically 35 to 45% narrower than by G₀W₀ in our tests."], "structure": {"cell": {"a": 8.721, "b": 7.666, "c": 9.806, "beta": 98.86}, "sites": [["C", "2a", 0.0038, 0.0232, 0.1012], ["C", "2a", 0.0844, 0.025, 0.986], ["C", "2a", 0.1098, 0.9969, 0.2181], ["C", "2a", 0.2388, 1, 0.0364], ["C", "2a", 0.3107, 0.3783, 0.5927], ["C", "2a", 0.36, 0.5518, 0.6084], ["C", "2a", 0.3975, 0.9488, 0.2628], ["C", "2a", 0.4046, 0.2415, 0.6462], ["C", "2a", 0.4489, 0.7767, 0.281], ["C", "2a", 0.493, 0.0856, 0.3178], ["H", "2a", 0.095, 0.9877, 0.3248], ["H", "2a", 0.2611, 0.6791, 0.1815], ["H", "2a", 0.3644, 0.1081, 0.6338], ["O", "2a", 0.3621, 0.6416, 0.2278], ["N", "2a", 0.2541, 0.9813, 0.1776], ["Cl", "2a", 0.0068, 0.0469, 0.8166], ["Cl", "2a", 0.1288, 0.3296, 0.5064], ["Cl", "2a", 0.1923, 0.5453, 0.9075], ["Cl", "2a", 0.2396, 0.7203, 0.5457], ["Cl", "2a", 0.3933, 0.991, 0.9521], ["Cl", "2a", 0.4284, 0.2942, 0.2875]], "relaxed_in": "r²SCAN+rVV10", "starting_structure": "a measured one from the Crystallography Open Database"}, "values": {"refractive_index_at_long_wavelengths": 1.79, "electronic_permittivity": 3.21, "refractive_index_at_589_nm": 1.84, "refractive_index_at_589_nm_by_polarisation": {"at 20° from c": 1.7, "along b": 1.81, "at 29° from a": 1.99}, "birefringence_at_long_wavelengths": 0.252, "birefringence_at_589_nm": 0.281, "abbe_number": 24, "onset_of_direct_absorption_at_1_per_μm_eV": 4.28, "onset_above_band_gap_eV": 0.33, "onset_of_direct_absorption_at_10_per_μm_eV": 4.65, "direct_absorption_at_589_nm_per_μm": 0, "efficiency_of_an_ideal_solar_cell_0.5_μm_thick_by_direct_absorption_percent": 0.0}, "ground_state": {"method": "r²SCAN+rVV10", "program": "dft", "energy_above_hull_meV_per_atom": 225, "magnetic_order": "none"}, "notes_on_the_results": {"notes": ["Every transition is moved up by 0.79 eV, which makes the least direct gap 3.95 eV, as in HSE06. That is also its band gap, to within 0.02 eV.", "The transition across r²SCAN+rVV10's least direct gap, at the zone-boundary point k = (0, 0, 0.5), is forbidden or nearly so: its Kane energy 2|p|²/m is under 0.01 eV. The first transition at that point whose mean Kane energy is 1 eV or more lies 0.69 eV higher.", "Direct absorption that is under 1 per μm, but can still matter in a thick piece, begins at the least direct gap of 3.95 eV.", "The polarisations' onsets lie close together: their spread, from where one reaches 1 per μm to where all do, is 0.02 eV.", "Up to 11 eV, the mean ε₂, smoothed by 0.1 eV, has 5 peaks, of which the lowest in energy and the most prominent are 2.0 at 4.8 eV, 5.7 at 5.4 eV, 3.2 at 6.0 eV and 2.5 at 6.5 eV."]}, "run_times": {"this_property": ["HSE06 single point with band energies (42 atoms, 8 k-points, bands at 4 k-points): 25 s on 16 vCPUs (AMD EPYC).", "r²SCAN+rVV10 single point with independent-particle optics (42 atoms, 36 k-points, 18-point k-mesh for the optics, 230 bands, k·p interpolation between the k-points): 2.1 min on 16 vCPUs (Intel Xeon).", "r²SCAN+rVV10 single point with independent-particle optics (42 atoms, 36 k-points, 1 k-point for the optics, 68 empty bands): 78 s on 16 vCPUs (Intel Xeon).", "Together these used 61 vCPU-minutes."]}}